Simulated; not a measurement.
{"formula": "InGa2", "space_group": "Cmmm", "property": "plasma frequency and Fermi velocity", "method": {"name": "r²SCAN", "program": "The DFT code and BoltzTraP2 26.3.1", "known_error": "In our tests on 28 metals, its plasma frequencies missed the measured ones by 13% in the median and were mostly too high, most of all in the magnets Fe and FeSn, at 1.7 and 2.6 times the measured."}, "notes": ["BoltzTraP2 interpolated the bands from 5168 irreducible k-points. The sums over the Fermi surface are at 300 K, without spin–orbit coupling. The plasma frequency is Drude's, unscreened. All electrons are taken to have one mean free path λ, which isn't calculated. Correlations that make electrons heavier are left out."], "structure": {"cell": {"a": 4.749, "b": 13.093, "c": 4.024}, "sites": [["In", "4i", 0, 0.33, 0], ["Ga", "2a", 0, 0, 0], ["Ga", "2c", 0.5, 0, 0.5], ["Ga", "4j", 0, 0.1436, 0.5]], "relaxed_in": "r²SCAN", "starting_structure": "a calculated one from the Alexandria database"}, "values": {"plasma_frequency_eV": 9.39, "rms_fermi_velocity_1e5_m_per_s": 13.4, "resistivity_times_mean_free_path_1e-16_ohm_m2": 7.88, "lowest_plasma_frequency_eV": 8.73, "highest_plasma_frequency_eV": 9.78, "resistivity_times_mean_free_path_along_best_axis_1e-16_ohm_m2": 7.42, "resistivity_times_mean_free_path_along_worst_axis_1e-16_ohm_m2": 8.67}, "ground_state": {"method": "r²SCAN", "program": "dft", "energy_above_hull_meV_per_atom": 118, "magnetic_order": "none"}, "notes_on_the_results": {"notes": ["The plasma frequency is 9.78 eV along c, 9.61 along a and 8.73 along b, with a root mean square of 9.39. On their own k-mesh, these sums have 0.39 states per eV and atom at the Fermi level.", "The resistivity times λ is 7.42 × 10⁻¹⁶ Ω m² along c, 7.67 along a and 8.67 along b, with a harmonic mean of 7.88.", "The remaining notes are on the crystal's structure and ground state.", "Another structure of this formula, one from Alexandria in space group C2/m, lies 56 meV per atom below the crystal."]}, "run_times": {"this_property": ["r²SCAN single point with band energies (6 atoms, 336 k-points, bands at 112 k-points): 16 s on 4 vCPUs (Intel Xeon).", "r²SCAN single point with band energies, 9 runs (6 atoms, 336 k-points): from 4 s (bands at 320 k-points) to 27 s (bands at 1,881 k-points) on 16 vCPUs, summing to 2.0 min.", "BoltzTraP2, band interpolation and Boltzmann transport, 4 runs (6 atoms, 6 bands): from 15 s (112 irreducible k-points) to 28 s (1,881 irreducible k-points) on 4 vCPUs (Intel Xeon), summing to 74 s.", "BoltzTraP2, band interpolation and Boltzmann transport (6 atoms, 6 bands, 5,168 irreducible k-points): 78 s on 32 vCPUs (AMD EPYC).", "Together these used 80 vCPU-minutes."]}}